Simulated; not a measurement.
{"formula": "La2AgP2O", "space_group": "C2/m", "property": "Seebeck coefficient against doping and temperature", "of": {"carriers": "holes"}, "method": {"name": "Boltzmann equation at a constant relaxation time, on HSE06's bands with spin–orbit coupling, as our own script fitted them to its levels and r²SCAN's", "program": "The DFT code and BoltzTraP2 26.3.1", "known_error": "In our tests on 16 doped crystals with gaps under 1 eV in r²SCAN, it missed 66 measured coefficients by 20 μV/K in the median, and nine in ten by under 70."}, "notes": ["BoltzTraP2 interpolated the bands from 346 k-points that symmetry leaves distinct, and misses further points near the edges by about 1 meV.", "Each mass is that of one parabolic band with as many holes and the same conductivity or Seebeck coefficient. Those are of the holes alone, and count the undoped crystal's own among them.", "While one sign of carrier conducts, the coefficient depends on how the relaxation time changes with energy, and not on its length. The second set of values has scattering in proportion to the density of states, which in doped crystals missed measurements by more, nearly always falling short, and sometimes had the wrong sign.", "The highest power factor is sought among the dopings of 10¹⁷ to 10²¹ per cm³ that give the coefficient the carriers' own sign, and leave the Fermi level within 0.5 eV of the gap.", "Doping only moves the Fermi level in the static crystal's bands, which is crude at 10²¹ per cm³. Phonon drag and polarons are left out, and whether the crystal can be so doped or so heated isn't calculated.", "The remaining notes are on the crystal's structure and ground state.", "r²SCAN puts Cu's and Ag's filled d levels too high, so such a compound's gap is typically 0.6 to 1.1 eV too narrow, and can close."], "caution": "Some of these results are doubtful; see the notes after them.", "values": {"net_doping_per_cm3": [1e+18, 1e+19, 1e+20, 1e+21], "seebeck_coefficient_microvolt_per_K": {"300 K": [474, 277, 102, 24], "600 K": [476, 355, 167, 45], "900 K": [83, 332, 209, 66]}, "seebeck_coefficient_with_scattering_by_density_of_states_microvolt_per_K": {"300 K": [441, 245, 71, -31], "600 K": [445, 316, 131, -18], "900 K": [106, 301, 168, -1]}, "seebeck_coefficient_by_axis_microvolt_per_K": {"best conducting": {"300 K": [475, 278, 105, 19], "600 K": [510, 360, 172, 40], "900 K": [193, 359, 213, 61]}, "second": {"300 K": [469, 272, 95, 34], "600 K": [436, 345, 158, 54], "900 K": [-56, 296, 202, 73]}, "third": {"300 K": [492, 294, 105, 41], "600 K": [293, 352, 157, 66], "900 K": [-40, 194, 196, 113]}}, "conductivity_over_relaxation_time_1e18_per_ohm_m_s": {"300 K": [0.057, 0.57, 5.6, 37], "600 K": [0.061, 0.55, 5.3, 36], "900 K": [0.29, 0.59, 4.9, 34]}, "conductivity_over_relaxation_time_by_axis_1e18_per_ohm_m_s": {"best conducting": {"300 K": [0.11, 1.1, 11, 77], "600 K": [0.12, 1.1, 10, 74], "900 K": [0.49, 1.1, 9.9, 70]}, "second": {"300 K": [0.057, 0.57, 5.3, 31], "600 K": [0.059, 0.51, 4.8, 31], "900 K": [0.33, 0.54, 4.4, 30]}, "third": {"300 K": [0.0064, 0.065, 0.71, 3.1], "600 K": [0.0088, 0.067, 0.65, 3.2], "900 K": [0.06, 0.082, 0.58, 3.5]}}, "undoped_seebeck_coefficient_microvolt_per_K": {"300 K": -129, "600 K": -18, "900 K": 11}, "undoped_seebeck_coefficient_with_scattering_by_density_of_states_microvolt_per_K": {"300 K": -195, "600 K": 4, "900 K": 45}, "undoped_seebeck_coefficient_by_axis_microvolt_per_K": {"best conducting": {"300 K": -510, "600 K": 167, "900 K": 128}, "second": {"300 K": 268, "600 K": -228, "900 K": -132}, "third": {"300 K": -138, "600 K": -64, "900 K": -69}}, "undoped_conductivity_over_relaxation_time_1e18_per_ohm_m_s": {"300 K": 4.4e-05, "600 K": 0.028, "900 K": 0.29}, "undoped_conductivity_over_relaxation_time_by_axis_1e18_per_ohm_m_s": {"best conducting": {"300 K": 6.2e-05, "600 K": 0.041, "900 K": 0.46}, "second": {"300 K": 6e-05, "600 K": 0.035, "900 K": 0.34}, "third": {"300 K": 1.1e-05, "600 K": 0.0063, "900 K": 0.06}}, "undoped_carriers_of_each_sign_per_cm3": {"300 K": 340000000000000.0, "600 K": 2.4e+17, "900 K": 2.9e+18}, "fermi_level_below_the_valence_band_top_eV": {"300 K": [-0.08, -0.02, 0.08, 0.41], "600 K": [-0.21, -0.09, 0.06, 0.39], "900 K": [-0.27, -0.18, 0.02, 0.37]}, "conductivity_mass_in_electron_masses": {"300 K": [0.49, 0.49, 0.51, 0.76], "600 K": [0.51, 0.52, 0.53, 0.78], "900 K": [0.55, 0.55, 0.57, 0.82]}, "seebeck_mass_in_electron_masses": {"300 K": [0.86, 0.84, 0.79, 0.79], "600 K": [0.79, 0.79, 0.77, 0.75], "900 K": [0.76, 0.76, 0.75, 0.76]}, "highest_power_factor_over_relaxation_time_1e10_W_per_m_K2_s": {"300 K": 6.2, "600 K": 15, "900 K": 23}, "doping_at_that_power_factor_per_cm3": {"300 K": 5e+19, "600 K": 1e+20, "900 K": 2e+20}, "seebeck_coefficient_at_that_power_factor_microvolt_per_K": {"300 K": 150, "600 K": 153, "900 K": 162}, "gap_of_these_bands_eV": 0.57}, "structure": {"cell": {"a": 15.312, "b": 4.34, "c": 10.157, "beta": 131.01}, "sites": [["La", "4i", 0.1339, 0, 0.3119], ["La", "4i", 0.1726, 0, 0.7307], ["Ag", "4i", 0.4109, 0, 0.1223], ["P", "4i", 0.1517, 0, 0.0312], ["P", "4i", 0.454, 0, 0.55], ["O", "4i", 0.278, 0, 0.6286]], "relaxed_in": "r²SCAN", "starting_structure": "a calculated one, made by putting other elements into a structure from the Materials Project or the Crystallography Open Database and relaxing it with the learned potential PET-OMat"}, "ground_state": {"method": "r²SCAN", "program": "dft", "energy_above_hull_meV_per_atom": 6, "magnetic_order": "none"}, "notes_on_the_results": {"notes": ["The bands are r²SCAN's, corrected by a fit to HSE06's own levels at 41 k-points. Near the edges the fit misses a point that is left out of it by about 3 meV, on average.", "The bands have a gap of 0.57 eV, against a gap of 0.35 eV in r²SCAN with spin–orbit coupling. HSE06 was made self-consistent on a thin k-mesh, which can widen a narrow gap by about 0.05 eV. HSE06 places f bands only roughly, so these results would be unreliable if the narrow f bands of La lay near a band edge, which this calculation doesn't tell.", "Within 0.3 eV of their top, the valence bands have maxima at Γ (one valley).", "The undoped crystal's own electrons and holes change the coefficient by 10 μV/K or more up to 10¹⁸ per cm³ at 600 K and up to 10¹⁹ at 900 K, and the second set's often at heavier doping and lower temperature too. Those values hang on the gap, and on giving electrons and holes the same relaxation time.", "The undoped values hang on the gap, and the coefficient above all on the assumption that electrons and holes have the same relaxation time. At 600 K the two sets disagree even in its sign, so the bands alone don't settle it. At 300 K they hold only for a perfect crystal, since a real one's defects can outnumber so few carriers. At 300 K the coefficient can be tens of μV/K off, since the sums count no state over 18 kT from the Fermi level.", "The values without an axis are for grains of all orientations side by side. In so low a symmetry the axes are the conductivity's principal ones, which are found anew at each doping and temperature. It can conduct under 5% as well along the third as it does at best, so the coefficient there is of little use, and a few carriers of the other sign can set it."]}, "run_times": {"this_property": ["r²SCAN+SOC single point with band energies, 7 runs (12 atoms, 81 k-points): from 17 s (bands at 12 k-points) to 77 s (bands at 124 k-points) on 16 vCPUs (Intel Xeon), summing to 4.8 min.", "Gaussian-process model of a hybrid's correction to the bands, 3 runs: 1 s each on 4 vCPUs (AMD EPYC), summing to 3 s.", "HSE06+SOC single point with band energies, 2 runs (12 atoms, 24 k-points, light settings): 74 s (bands at 12 k-points) and 1.7 min (bands at 18 k-points) on 16 vCPUs (AMD EPYC).", "BoltzTraP2, band interpolation and Boltzmann transport (12 atoms, 7 bands, 346 irreducible k-points): 12 s on 4 vCPUs (AMD EPYC).", "BoltzTraP2, band interpolation and search for valleys (12 atoms, 7 bands, 346 irreducible k-points): 9 s on 4 vCPUs (AMD EPYC).", "Together these used 2.1 vCPU-hours."]}}